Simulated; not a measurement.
{"formula": "Na3Cr(PO4)2", "space_group": "C2/m", "property": "magnetic ordering temperature, exchange couplings and magnons", "method": {"name": "r²SCAN+U (U = 1 eV on Cr) fit to collinear orders' energies, with a classical Monte Carlo", "program": "The DFT code and UppASD 6.0.2", "known_error": "On oxides and fluorides with a U it was mostly too low, and came within a quarter of the measured ordering temperature for 7 of 9 in our first test but only 1 of 11 in a second, where it gave 0.1 to 2 times the measured one, and it was far too high for a ferromagnetic iodide."}, "notes": ["These values belong to the calculated collinear order, which may well not be the real one, and another order would have others.", "The couplings are from the energies of collinear orders, with the relaxed crystal held. 10 runs were made, in cells of up to 28 atoms. The k-meshes have 30 to 36 points.", "They are fitted to E = −Σ J e·e over pairs of unit vectors, so a positive J favours parallel spins. There are 5 couplings, out to 8.8 Å, which take in those of longer bonds. The fit has no separate term for 2 bonds within that reach, the shortest at 8.42 Å, so their couplings are either missing or taken in by others. They have as many terms as there are energies, so nothing tests the fit.", "The model leaves out anisotropy, which can hold a collinear order against a small gain.", "The Curie–Weiss temperature is much rougher than an ordering temperature, and can have the wrong sign where couplings compete.", "A coupling's neighbours are the number of such pairs that an atom of its first site has, on average.", "With the same couplings, quantum spins S would have mean-field and Curie–Weiss temperatures (S + 1)/S times as large as these classical ones.", "With a U the couplings and magnons may still be too strong. Classical spins order too low, which can hide that in the temperature.", "The remaining notes are on the crystal's structure and ground state.", "In our tests on oxides, the gap in r²SCAN with a U missed measured ones by 0.5 eV on average, and was about as often too wide as too narrow.", "r²SCAN+U can choose the wrong magnetic order, or give one to a crystal that really has none."], "caution": "Some of these results are doubtful; see the notes after them.", "values": {"neel_temperature_K": null, "mean_field_temperature_K": 8.5, "curie_weiss_temperature_K": -6.7, "model_keeps_the_order": false, "magnon_bandwidth_meV": null, "mean_spins_with_what_they_induce_μB": {"Cr": 3.0}, "chief_couplings": [{"pair": "Cr–Cr", "distance_Å": 4.98, "neighbours": 4, "spins": "half opposed", "J_meV": 0.12}, {"pair": "Cr–Cr", "distance_Å": 5.3, "neighbours": 2, "spins": "opposed", "J_meV": -1.1}, {"pair": "Cr–Cr", "distance_Å": 6.97, "neighbours": 2, "spins": "opposed", "J_meV": -0.01}, {"pair": "Cr–Cr", "distance_Å": 8.52, "neighbours": 4, "spins": "half opposed", "J_meV": 0.0}, {"pair": "Cr–Cr", "distance_Å": 8.76, "neighbours": 4, "spins": "parallel", "J_meV": 0.0}]}, "structure": {"cell": {"a": 8.423, "b": 5.304, "c": 6.969, "beta": 90.79}, "sites": [["Na", "2a", 0, 0, 0], ["Na", "4i", 0.3064, 0, 0.7751], ["Cr", "2c", 0, 0, 0.5], ["P", "4i", 0.3467, 0, 0.2841], ["O", "4i", 0.2301, 0, 0.451], ["O", "4i", 0.2607, 0, 0.093], ["O", "8j", 0.0436, 0.2624, 0.7032]], "relaxed_in": "r²SCAN+U (U = 1 eV on Cr)", "starting_structure": "a calculated one, made by putting other elements into a structure from the Materials Project or the Crystallography Open Database and relaxing it with the learned potential PET-OMat"}, "ground_state": {"method": "r²SCAN+U", "program": "dft", "energy_above_hull_meV_per_atom": 0, "magnetic_order": "antiferromagnetic"}, "notes_on_the_results": {"notes": ["All of one atom's couplings add up to: Cr +2.21 meV. In such a sum each counts as positive where it favours this order. In the model, parallel spins lie 2.0 meV per spin above this order, with the structure held.", "Cooled in UppASD, the model ends in a spiral or canted state, under 0.01 meV per spin below this order. That gain is 0.5% of the cooled state's energy. In that state the Cr–Cr pairs at 4.98 Å that are opposed in this order have a mean cosine of −0.17, and the Cr–Cr pairs at 4.98 Å that are parallel in this order have a mean cosine of +0.31.", "In a classical Monte Carlo (UppASD) the cooled state orders at 0.98 K, against 8.5 K in mean field. Since that state isn't the collinear order that was calculated, only the mean-field figure, which is nearly the same for both, is given as a value. In two directions or three the order has next to no stiffness against a slow twist, since its couplings are weak there, or cancel. The Monte Carlo's figure then rests on what little holds the order together, and on the shape of the sample that was simulated, so it isn't given as a value. Whether and where the real crystal orders would also depend on quantum fluctuations and on the anisotropy, which is left out."]}, "run_times": {"this_property": ["r²SCAN+U single point, 10 runs (28 atoms, spin-polarised): from 5 s (36 k-points) to 15 s (32 k-points) on 16 vCPUs, summing to 97 s.", "UppASD, classical Heisenberg Monte Carlo temperature scan with the model's ground state and spin waves (2 spins and 16 couplings per cell, supercells of some thousands of spins): 23 s on 16 vCPUs (Intel Xeon).", "Together these used 32 vCPU-minutes."]}}